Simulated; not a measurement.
{"formula": "Li2MoO3(TeO3)", "space_group": "P2_1/c", "property": "the band gap in LAK, TASK, mTASK or HLE17, semilocal stand-ins for a hybrid", "method": {"name": "a meta-GGA made for gaps, starting from the crystal as relaxed in r²SCAN", "program": "VASP 6.6.1", "settings": {"functional": "LAK"}, "run_in": "LAK", "in_general": "Each meta-GGA is self-consistent on the ground state's structure and magnetic order, without spin–orbit coupling. Against measured gaps, our mean signed errors for s–p semiconductors and for insulators over 4.5 eV were: TASK +0.1 and −0.5 eV, mTASK +0.4 and +0.5, LAK −0.2 and −2.4, HLE17 −0.3 and −1.7, and r²SCAN −0.6 and −2.5. All were low for oxides with empty d shells, and TASK averaged −0.7 in oxides and fluorides. VASP gives the levels, and our own scripts find the band edges. Any check in GPAW calls Libxc through a wrapper of our own for LAK and HLE17, and makes some of its PAW files afresh."}, "structure": {"cell": {"a": 5.378, "b": 13.071, "c": 8.437, "beta": 124.49}, "sites": [["Li", "4e", 0.0335, 0.0685, 0.2348], ["Li", "4e", 0.2606, 0.1458, 0.0169], ["Mo", "4e", 0.4736, 0.0892, 0.7545], ["Te", "4e", 0.1845, 0.7081, 0.9351], ["O", "4e", 0.1661, 0.055, 0.7675], ["O", "4e", 0.1943, 0.691, 0.71], ["O", "4e", 0.2179, 0.2495, 0.6908], ["O", "4e", 0.3025, 0.0209, 0.1627], ["O", "4e", 0.3107, 0.091, 0.5078], ["O", "4e", 0.3329, 0.6553, 0.4652]], "relaxed_in": "r²SCAN", "starting_structure": "a measured one from the Crystallography Open Database"}, "values": {"band_gap_in_LAK_in_eV": 3.37, "excess_of_the_least_direct_gap_over_the_band_gap_in_LAK_in_eV": 0.1}, "notes_on_the_results": {"notes": ["Band gap in LAK, by VASP, on the structure that r²SCAN gave: 3.37 eV, indirect, from Γ to a point near k = (0.07, 0.06, 0.43). The least direct gap is 3.47 eV, at Γ. Here k is in the reciprocal axes of the conventional cell.", "Band gap in r²SCAN itself, by our DFT code in the ground state: 3.36 eV, indirect, from Γ to a point near k = (0.07, 0.06, 0.43)."]}, "run_times": {"this_calculation": ["VASP, LAK ground state and band-edge search (40 atoms, 20 k-points): 20 min on 16 vCPUs (Intel Xeon)."]}}